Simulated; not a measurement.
{"title": "Selective deposition: binding and first reactions of tBuCOOH [pivalic acid] on methylated amorphous SiO₂ (a model of SiOCH), with 2.8 Si–CH₃ and 1.4 OH per nm²", "notation": "A star marks what is bound to the surface.", "series": [{"series": "Selective deposition: tBuCOOH [pivalic acid] on each surface", "what_changes": "the surface"}, {"series": "Selective deposition: each inhibitor on methylated amorphous SiO₂ (a model of SiOCH), with 2.8 Si–CH₃ and 1.4 OH per nm²", "what_changes": "the inhibitor"}], "method": {"slab": "The slab was cut from a glass that the learned potential PET-MAD-S 1.6 quenched from the melt, and that r²SCAN+rVV10 relaxed to zero stress. Its lower part is held, and the cut bonds there are capped with H or OH. That potential chose which silanols to condense, and CH₃ then took the place of four of the six OH that were left. One OH lies in the open, and the other is sheltered, on a Si that also bears a CH₃. r²SCAN+rVV10 relaxed that, and found none of a learned potential's annealed forms lower. For this record DFT relaxed all but the 34 held atoms of the slab's 109 (Si₂₉C₄H₂₀O₅₆), in a periodic cell of 12.05 by 12.04 Å at 91° (1.45 nm²) that is 32.5 Å high.", "dft": "Plane-wave PAW DFT, with a cutoff of 540 eV (around which the plane waves fade out), the Γ point alone, Gaussian smearing of 0.01 eV and a dipole correction. Each gas is one molecule in a box, at the same cutoff. Structures were converged on r²SCAN+rVV10's own forces, to 0.03 eV/Å unless a doubt says otherwise, by our optimiser, in which a learned potential only chooses the next point. Each energy is then a single point with a search for lower electronic states, magnetic ones included. The values in HSE06-D3(BJ), optB88-vdW, rev-vdW-DF2 and ωB97M-V are such single points on r²SCAN+rVV10's structures, and not those methods' own minima or saddles.", "search_for_poses": "Poses of the whole molecule were proposed by the learned potential PET-MAD-S 1.6.0 and another learned potential, from 240 starts and by brief heating. DFT relaxed 6 of the lowest. The bound state is the lowest that stayed whole, of those and of the reactions' own starts, and a lower one may exist.", "search_for_reactions": "The sorts of reaction were chosen by rule, from the molecule's groups and the face's sites. Each was searched with the potential PET-MAD (PET-MAD-S 1.6, learned from r²SCAN without spin), with D3(BJ) added, from many docked starts at a few sites of each kind and from the lowest poses, by climbing from half-made bonds and by driving them. A second search with a learned potential proposed further paths. DFT followed the likeliest paths of the likeliest sorts, going by their tops and by how firmly their products are held. A product is its own path's, and a lower one may lie at another site. A saddle has a negative curvature in DFT, and was followed down on both sides. No barrier was searched for between the gas, the bound state and a path's own start. A lower path, or another reaction altogether, may exist.", "warnings": "The optimiser's points go through the program's interface for dynamics, which can warn of a trajectory's energy whenever the search jumps to an unrelated structure. A real change of electronic state at a given structure shows against its single point, and is then listed as a doubt.", "states": "All of these are r²SCAN+rVV10's, unless a key names another method. An atom's number is its place in the cell, and a bonded neighbour is any atom within about 1.3 times the sum of the covalent radii, which at a saddle can be a mere contact. Energies count from the surface before the step, with any arriving gas far away. An imaginary wavenumber is from DFT's curvature along a direction that the optimiser's model gave, so its size is a lower limit. A slab's gap and edges are those of the whole thin slab at its k-points, surface states and underside included, so they aren't the material's own. Where a molecule has no bound empty level, its LUMO is a state of its box. The dipole is the whole cell's, and is positive where its positive end is on top. Lists of vibrations hold the other atoms still, and so can give a smaller imaginary one. Positions are those of the molecule and the atoms that hold it, with the vacuum along +z."}, "known_errors": ["This method's transition states missed our check against measurements: r²SCAN+rVV10 put 18 of 19, mostly of small molecules on silicon and metals, lower against the gas than experiments do, and was off by 0.38 eV on average (76% of their mean size, or 3.7 decades in a rate at 250 °C), and rev-vdW-DF2 by 0.30 eV (59%). A second check judged r²SCAN+rVV10's mean errors by pass marks that we fixed beforehand. Its measurements are mostly of small molecules, and its desorptions mostly of weakly bound ones, near 200 K. The 55 free-energy barriers to desorption from metals were 22% off, mostly too high, which passes, but is no better than guessing one value for all (rev-vdW-DF2 was 30% off, mostly too low, and misses). Without Au and Ag r²SCAN+rVV10's error is 32%, which would miss. The 31 on bare oxides and graphite were 18% off, which passes (rev-vdW-DF2 was 29% off, and misses). The 20 prefactors of desorption were 1.5 decades off, mostly too high, which only just passes, but is no better than guessing one value for all. The 16 free-energy barriers to a first reaction on metals were 26% off, mostly too low, which misses (rev-vdW-DF2 was 26% off, mostly too low, and misses). The 14 free-energy barriers to a layer's decomposition on metals were 51% off, mostly too high, which misses, and is no better than guessing one value for all (rev-vdW-DF2 was 50% off, and misses). The worst was four times too high, in a perfect layer that left its fragments no free site, and 3 more layers gave no value. The 10 chances that a precursor reacts at a collision were 4.2 decades off, too high in 8, which misses, and is no better than guessing one value for all (rev-vdW-DF2 was 4.0 decades off, too high in 8, and misses). About half of those references are our estimates from the dose that saturates a face, whereas the calculation is for its best site. The 12 chances that H₂ or CH₄ reacts at a collision with a metal were 1.6 decades off, too high in 12, which passes (rev-vdW-DF2 was 1.0 decades off, too high in 10, and passes). The 43 full layers' densities were 27% off, which misses. On metals the outcome was right for 42 of 43 molecules that react on heating, and 18 of 27 that leave whole, which misses. Another 5 of its slowest cases hadn't ended. No rate was checked for a precursor of Mo, Ru or Hf, on a native oxide, or for any precursor on a layer.", "In r²SCAN+rVV10, 39 bound states moved by 0.02 eV on average (1% of the binding), and by 0.2 eV at most. The tops of 34 fastest reactions moved by 0.11 eV (11% of the barrier): four were lower by 0.1 to 0.5 eV, and three were higher, the worst by 0.8 and 1.2 eV. Once a slower reaction's top fell by 0.5 eV, which made it the fastest. Both searches share their potentials and their rules for sites, so they can miss the same path.", "Outside the rates, energies are electronic ones, extrapolated to no smearing, with no zero-point, thermal or entropy terms and no spin–orbit coupling. They hold for this slab and coverage, and the slab's size wasn't varied for this case.", "The face is one ideal slab, without steps, defects or impurities other than any that its description names, and it carries one such molecule in each cell.", "These are calculated steps on ideal slabs, and no forecast of whether or where a film grows, even where the methods agree. A rule that we built on such steps called 22 of 50 published cases of selective deposition rightly (44%), where always saying “no selectivity” gets 25.", "The SiOCH slab may not be in its lowest form. "], "doubts": ["This is one patch of 1.5 nm² of one glass, whose sites differ from each other and from other patches'. It has strained small rings, and hollows about 5 Å deep. Its methyls are all on top, where a real low-k film also has them inside, and often pores."], "binding": {"value": {"quantity": "adsorption energy, which is negative where it binds. With its sign turned it's the barrier to desorption, if none lies in the way of adsorption", "eV": {"r²SCAN+rVV10": -0.9, "HSE06-D3(BJ)": -0.92, "optB88-vdW": -1.05, "rev-vdW-DF2": -0.82, "ωB97M-V": -0.92}, "agreement": "The slab's 5 methods with dispersion agree on the sign, and span 0.23 eV, or 26% of r²SCAN+rVV10's value."}, "relaxed_poses_above_the_lowest_in_r²SCAN+rVV10_eV": "0.00 (it reacted), 0.04, 0.06, 0.07, 0.07, 0.08. These are the relaxations' own energies, before any search for a lower magnetic state.", "held_by": "1 hydrogen bond between its O and the face's H and 1 hydrogen bond between its H and the face's O", "shortest_distances_Å": {"its O to the face's H": 1.71, "its H to the face's O": 2.11}, "states": {"the surface alone": {"bonded_neighbours_Å": {"O53": "Si41 1.63, Si52 1.64", "H107": "O106 0.96"}, "bader_charges_e": {"O53": -1.68, "H107": 0.61}, "gap_eV": {"r²SCAN+rVV10": 6.29, "HSE06-D3(BJ)": 7.33}, "band_edges_from_the_vacuum_eV": {"r²SCAN+rVV10": {"highest_filled": -7.73, "lowest_empty": -1.43}, "HSE06-D3(BJ)": {"highest_filled": -8.57, "lowest_empty": -1.24}}, "dipole_e_Å": -0.13}, "the free molecule": {"bonded_neighbours_Å": {"O115": "C114 1.20", "H126": "O116 0.97"}, "bader_charges_e": {"O115": -1.23, "H126": 0.59}, "homo_lumo_gap_eV": {"r²SCAN+rVV10": 5.91, "HSE06-D3(BJ)": 7.02}}, "the bound molecule": {"bonded_neighbours_Å": {"O53": "Si41 1.65, Si52 1.65", "H107": "O106 0.98", "O115": "C114 1.22", "H126": "O116 0.98"}, "bader_charges_e": {"O53": -1.68, "H107": 0.65, "O115": -1.26, "H126": 0.62, "sum over the atoms from the gas": 0.02}, "gap_eV": {"r²SCAN+rVV10": 5.74, "HSE06-D3(BJ)": 6.84}, "dipole_e_Å": -0.03}}, "vibrations": {"method": "r²SCAN+rVV10, harmonic, with imaginary wavenumbers written as negative", "moving_atoms": "C5H11O3", "zero_point_energy_less_the_reactants_eV": 0.05, "wavenumbers_per_cm": [3604, 3348, 3130, 3127, 3116, 3104, 3100, 3099, 3032, 3027, 3024, 1729, 1517, 1497, 1494, 1480, 1479, 1469, 1425, 1393, 1383, 1377, 1276, 1244, 1215, 1183, 1047, 1042, 1032, 961, 949, 942, 915, 869, 798, 750, 701, 680, 581, 519, 421, 374, 370, 352, 340, 294, 287, 271, 236, 203, 135, 75, 66, 59, 56, 48, 25]}, "positions_Å": "Si41 13.35 3.31 11.66; Si52 14.06 0.29 12.14; O53 14.07 1.94 12.22; O106 11.07 0.89 15.92; H107 12.03 1.03 15.85; C110 15.43 3.59 17.48; C111 14.84 2.20 17.17; C112 13.58 1.96 17.99; C113 15.88 1.11 17.48; C114 14.52 2.06 15.70; O115 13.58 1.42 15.25; O116 15.40 2.65 14.89; H117 14.70 4.38 17.29; H118 16.31 3.79 16.88; H119 15.71 3.63 18.53; H120 13.82 2.07 19.05; H121 12.80 2.68 17.74; H122 13.18 0.96 17.84; H123 16.78 1.24 16.88; H124 16.15 1.17 18.53; H125 15.48 0.12 17.27; H126 15.12 2.46 13.97"}, "reactions": [{"sort": "condensation of its O–H with the face's O–H group", "equation": "OH* + tBuCOOH → O₂CtBu* + H₂O", "reacting_bonds": {"where_the_path's_search_began": "in place of an OH bonded to one Si, with the acid's other oxygen binding", "bonds_to_form": ["H126–O106", "Si71–O115"], "bonds_to_break": ["O116–H126", "Si71–O106"]}, "outcome": "One saddle was found on the path. DFT relaxed another start at this site to a minimum with the by-product still adsorbed, and that gives the products on the surface. No way to it was joined. The by-product was then taken away and the rest relaxed by DFT, with no saddle for its leaving searched for.", "values": [{"quantity": "barrier, from the bound molecule to the highest saddle", "eV": {"r²SCAN+rVV10": 1.01, "HSE06-D3(BJ)": 1.07, "optB88-vdW": 1.08, "rev-vdW-DF2": 1.02, "ωB97M-V": 1.01}, "agreement": "The slab's 5 methods with dispersion span 0.07 eV, or 7% of r²SCAN+rVV10's value."}, {"quantity": "energy of the highest saddle, from the reactants apart", "eV": {"r²SCAN+rVV10": 0.11, "HSE06-D3(BJ)": 0.15, "optB88-vdW": 0.03, "rev-vdW-DF2": 0.2, "ωB97M-V": 0.09}, "agreement": "The slab's 5 methods with dispersion agree on the sign, and span 0.17 eV, or 155% of r²SCAN+rVV10's value."}, {"quantity": "reaction energy with all the products on the surface, from the reactants apart", "eV": {"r²SCAN+rVV10": -0.6, "HSE06-D3(BJ)": -0.62, "optB88-vdW": -0.75, "rev-vdW-DF2": -0.52, "ωB97M-V": -0.65}, "agreement": "The slab's 5 methods with dispersion agree on the sign, and span 0.23 eV, or 38% of r²SCAN+rVV10's value."}, {"quantity": "reaction energy with the by-product in the gas, from the reactants apart", "eV": {"r²SCAN+rVV10": -0.14, "HSE06-D3(BJ)": -0.17, "optB88-vdW": -0.24, "rev-vdW-DF2": -0.08, "ωB97M-V": -0.21}, "agreement": "The slab's 5 methods with dispersion agree on the sign, and span 0.16 eV, or 114% of r²SCAN+rVV10's value."}, {"quantity": "desorption energy of the by-product, which includes the surface's relaxation afterwards, with no barrier searched for", "eV": {"r²SCAN+rVV10": 0.46, "HSE06-D3(BJ)": 0.45, "optB88-vdW": 0.51, "rev-vdW-DF2": 0.44, "ωB97M-V": 0.44}, "agreement": "The slab's 5 methods with dispersion agree on the sign, and span 0.07 eV, or 15% of r²SCAN+rVV10's value."}], "notes": ["Where two minima follow each other on the path, the saddle between them wasn't located. They can differ in conformation or in bonding."], "states": [{"state": "the path's start", "is": "a minimum", "energy_eV": -0.7, "lengths_Å": {"H126–O106": 1.87, "Si71–O115": 3.58, "O116–H126": 0.98, "Si71–O106": 1.62}, "bonded_neighbours_Å": {"Si71": "O78 1.61, O65 1.62, O106 1.62, O66 1.64", "O106": "H107 0.99, Si71 1.62", "O115": "C114 1.22", "O116": "H126 0.98, C114 1.33", "H126": "O116 0.98"}, "bader_charges_e": {"Si71": 3.35, "O106": -1.48, "O115": -1.24, "O116": -1.19, "H126": 0.63, "sum over the atoms from the gas": 0.01}, "gap_eV": {"r²SCAN+rVV10": 5.74, "HSE06-D3(BJ)": 6.83}, "dipole_e_Å": 0.05}, {"state": "intermediate 1", "is": "a minimum", "energy_eV": -0.5, "lengths_Å": {"H126–O106": 1.54, "Si71–O115": 2.05, "O116–H126": 1.01, "Si71–O106": 1.68}}, {"state": "the saddle", "is": "a saddle", "energy_eV": 0.11, "lengths_Å": {"H126–O106": 0.99, "Si71–O115": 1.67, "O116–H126": 1.65, "Si71–O106": 2.28}, "angles_deg": {"O116–H126–O106": 150, "Si71–O106–H126": 109, "O106–Si71–O115": 79}, "imaginary_wavenumber_per_cm": 96, "bonded_neighbours_Å": {"Si71": "O66 1.64, O65 1.64, O78 1.64, O115 1.67, O106 2.28", "O106": "H107 0.96, H126 0.99, Si71 2.28", "O115": "C114 1.33, Si71 1.67", "O116": "C114 1.22", "H126": "O106 0.99"}, "bader_charges_e": {"Si71": 3.35, "O106": -1.25, "O115": -1.44, "O116": -1.23, "H126": 0.64}, "gap_eV": {"r²SCAN+rVV10": 5.76, "HSE06-D3(BJ)": 6.93}, "dipole_e_Å": 0.1}, {"state": "the path's end", "is": "a minimum", "energy_eV": -0.2, "lengths_Å": {"H126–O106": 0.97, "Si71–O115": 1.62, "O116–H126": 1.87, "Si71–O106": 3.81}, "bonded_neighbours_Å": {"Si71": "O65 1.61, O78 1.61, O115 1.62, O66 1.63", "O106": "H107 0.96, H126 0.97", "O115": "C114 1.35, Si71 1.62", "O116": "C114 1.21", "H126": "O106 0.97"}, "bader_charges_e": {"Si71": 3.36, "O106": -1.19, "O115": -1.46, "O116": -1.22, "H126": 0.61}, "gap_eV": {"r²SCAN+rVV10": 5.51, "HSE06-D3(BJ)": 6.69}, "dipole_e_Å": 0.05}, {"state": "the leaving gas", "is": "a molecule of H₂O", "lengths_Å": {"H126–O106": 0.96}, "bonded_neighbours_Å": {"O106": "H126 0.96, H107 0.96", "H126": "O106 0.96"}, "bader_charges_e": {"O106": -1.13, "H126": 0.57}, "homo_lumo_gap_eV": {"r²SCAN+rVV10": 7.22, "HSE06-D3(BJ)": 7.97}}, {"state": "the products together on the surface", "bonded_neighbours_Å": {"Si71": "O78 1.60, O65 1.61, O66 1.63, O115 1.66", "O106": "H107 0.96, H126 0.97", "O115": "C114 1.35, Si71 1.66", "O116": "C114 1.21", "H126": "O106 0.97"}, "bader_charges_e": {"Si71": 3.35, "O106": -1.19, "O115": -1.42, "O116": -1.25, "H126": 0.6}, "gap_eV": {"r²SCAN+rVV10": 5.57, "HSE06-D3(BJ)": 6.75}, "dipole_e_Å": 0.0}, {"state": "the product without its by-product", "bonded_neighbours_Å": {"Si71": "O78 1.60, O65 1.61, O66 1.63, O115 1.66", "O115": "C114 1.36, Si71 1.66", "O116": "C114 1.21"}, "bader_charges_e": {"Si71": 3.35, "O115": -1.42, "O116": -1.24}, "gap_eV": {"r²SCAN+rVV10": 5.6, "HSE06-D3(BJ)": 6.65}, "dipole_e_Å": 0.18}], "vibrations_at_its_top": {"method": "r²SCAN+rVV10, harmonic, with imaginary wavenumbers written as negative", "moving_atoms": "C5H11O4Si", "zero_point_energy_less_the_reactants_eV": 0.03, "wavenumbers_per_cm": [3811, 3254, 3122, 3119, 3116, 3103, 3100, 3093, 3031, 3023, 3022, 1719, 1617, 1515, 1494, 1492, 1480, 1478, 1467, 1419, 1388, 1379, 1309, 1248, 1217, 1213, 1052, 1039, 1029, 984, 963, 949, 943, 870, 809, 786, 712, 671, 605, 585, 537, 480, 460, 418, 388, 379, 374, 333, 314, 297, 285, 273, 253, 220, 193, 174, 170, 132, 63, 49, 38, 24, -71]}, "positions_Å": {"the saddle": "O65 10.79 1.82 13.46; O66 10.66 -0.83 13.93; Si71 10.39 0.66 14.55; O78 8.78 0.99 14.62; O106 12.64 0.87 14.81; H107 12.96 1.68 14.40; C110 9.17 -0.25 18.46; C111 10.61 -0.72 18.21; C112 10.59 -2.11 17.55; C113 11.40 -0.77 19.52; C114 11.30 0.19 17.22; O115 10.52 0.56 16.21; O116 12.46 0.55 17.34; H117 8.59 -0.25 17.54; H118 9.15 0.75 18.89; H119 8.69 -0.93 19.17; H120 10.08 -2.82 18.21; H121 10.07 -2.10 16.59; H122 11.61 -2.47 17.37; H123 11.44 0.21 19.99; H124 10.91 -1.46 20.21; H125 12.42 -1.10 19.34; H126 12.85 0.91 15.78", "the product without its by-product": "O65 10.76 1.81 13.43; O66 10.58 -0.81 13.87; Si71 10.28 0.68 14.46; O78 8.75 1.00 14.81; C110 12.41 1.83 18.22; C111 12.81 0.52 17.52; C112 12.09 -0.67 18.18; C113 14.32 0.32 17.56; C114 12.36 0.57 16.07; O115 11.04 0.83 15.93; O116 13.07 0.39 15.12; H117 11.33 1.97 18.20; H118 12.88 2.69 17.74; H119 12.73 1.79 19.26; H120 12.42 -0.75 19.22; H121 11.01 -0.54 18.17; H122 12.34 -1.61 17.67; H123 14.84 1.14 17.06; H124 14.65 0.29 18.61; H125 14.61 -0.61 17.08"}}, {"sort": "scission of its O–H bond", "equation": "tBuCOOH → O₂CtBu* + H*, by O–H scission, opening one of the face's Si–O bonds", "reacting_bonds": {"where_the_path's_search_began": "with the molecule's H brought to an O atom bonded to two Si, and its O to a Si atom bonded to one C and three O, across the bond between those", "bonds_to_form": ["H126–O63", "O115–Si74"], "bonds_to_break": ["O116–H126", "O63–Si74"]}, "outcome": "One saddle was found on the path.", "values": [{"quantity": "barrier, from the bound molecule to the highest saddle", "eV": {"r²SCAN+rVV10": 1.15, "HSE06-D3(BJ)": 1.2, "optB88-vdW": 1.09, "rev-vdW-DF2": 1.1, "ωB97M-V": 1.18}, "agreement": "The slab's 5 methods with dispersion span 0.11 eV, or 10% of r²SCAN+rVV10's value."}, {"quantity": "energy of the highest saddle, from the reactants apart", "eV": {"r²SCAN+rVV10": 0.25, "HSE06-D3(BJ)": 0.28, "optB88-vdW": 0.04, "rev-vdW-DF2": 0.27, "ωB97M-V": 0.26}, "agreement": "The slab's 5 methods with dispersion agree on the sign, and span 0.24 eV, or 96% of r²SCAN+rVV10's value."}, {"quantity": "reaction energy with all the products on the surface, from the reactants apart", "eV": {"r²SCAN+rVV10": -0.76, "HSE06-D3(BJ)": -0.78, "optB88-vdW": -0.86, "rev-vdW-DF2": -0.7, "ωB97M-V": -0.76}, "agreement": "The slab's 5 methods with dispersion agree on the sign, and span 0.16 eV, or 21% of r²SCAN+rVV10's value."}], "states": [{"state": "the saddle", "is": "a saddle", "energy_eV": 0.25, "lengths_Å": {"H126–O63": 1.04, "O115–Si74": 1.75, "O116–H126": 1.42, "O63–Si74": 2.2}, "angles_deg": {"O116–H126–O63": 160, "Si74–O63–H126": 103, "O63–Si74–O115": 78}, "imaginary_wavenumber_per_cm": 80, "bonded_neighbours_Å": {"O63": "H126 1.04, Si48 1.62, Si74 2.20", "Si74": "O77 1.63, O78 1.67, O115 1.75, O63 2.20, C94 1.87", "O115": "C114 1.31, Si74 1.75", "O116": "C114 1.23", "H126": "O63 1.04"}, "bader_charges_e": {"O63": -1.54, "Si74": 3.23, "O115": -1.4, "O116": -1.23, "H126": 0.67, "sum over the atoms from the gas": -0.12}, "gap_eV": {"r²SCAN+rVV10": 5.73, "HSE06-D3(BJ)": 6.82}, "dipole_e_Å": 0.07}, {"state": "the path's end", "is": "a minimum", "energy_eV": -0.76, "lengths_Å": {"H126–O63": 0.98, "O115–Si74": 1.67, "O116–H126": 1.78, "O63–Si74": 4.27}, "bonded_neighbours_Å": {"O63": "H126 0.98, Si48 1.61", "Si74": "O78 1.61, O77 1.62, O115 1.67, C94 1.84", "O115": "C114 1.35, Si74 1.67", "O116": "C114 1.21", "H126": "O63 0.98"}, "bader_charges_e": {"O63": -1.5, "Si74": 3.25, "O115": -1.43, "O116": -1.23, "H126": 0.67, "sum over the atoms from the gas": -0.17}, "gap_eV": {"r²SCAN+rVV10": 5.72, "HSE06-D3(BJ)": 6.93}, "dipole_e_Å": 0.43}]}, {"sort": "a reaction in which the face's Si–C bond parts", "equation": "tBuCOOH → C₅H₁₀O₂(CH₃)*, with what it took from the face in brackets", "reacting_bonds": {"where_the_path's_search_began": "as in a pose that reacted while it was relaxed", "bonds_to_form": ["O115–Si72", "C114–C102"], "bonds_to_break": ["Si72–C102"]}, "outcome": "One saddle was found on the path.", "values": [{"quantity": "barrier, from the bound molecule to the highest saddle", "eV": {"r²SCAN+rVV10": 3.23, "HSE06-D3(BJ)": 3.4, "optB88-vdW": 3.39, "rev-vdW-DF2": 3.25, "ωB97M-V": 3.35}, "agreement": "The slab's 5 methods with dispersion span 0.17 eV, or 5% of r²SCAN+rVV10's value."}, {"quantity": "energy of the highest saddle, from the reactants apart", "eV": {"r²SCAN+rVV10": 2.32, "HSE06-D3(BJ)": 2.47, "optB88-vdW": 2.35, "rev-vdW-DF2": 2.43, "ωB97M-V": 2.44}, "agreement": "The slab's 5 methods with dispersion agree on the sign, and span 0.15 eV, or 6% of r²SCAN+rVV10's value."}, {"quantity": "reaction energy with all the products on the surface, from the reactants apart", "eV": {"r²SCAN+rVV10": -0.87, "HSE06-D3(BJ)": -0.83, "optB88-vdW": -0.87, "rev-vdW-DF2": -0.68, "ωB97M-V": -0.96}, "agreement": "The slab's 5 methods with dispersion agree on the sign, and span 0.28 eV, or 32% of r²SCAN+rVV10's value."}], "notes": ["Where two minima follow each other on the path, the saddle between them wasn't located. They can differ in conformation or in bonding."], "states": [{"state": "the saddle", "is": "a saddle", "energy_eV": 2.32, "lengths_Å": {"O115–Si72": 1.78, "C114–C102": 1.98, "Si72–C102": 2.12}, "angles_deg": {"C102–Si72–O115": 82, "Si72–C102–C114": 74}, "imaginary_wavenumber_per_cm": 559, "bonded_neighbours_Å": {"Si72": "O70 1.64, O108 1.65, O60 1.72, O115 1.78, C102 2.12", "C102": "H103 1.09, H105 1.09, H104 1.10, Si72 2.12", "C114": "O115 1.33, O116 1.34, C111 1.54", "O115": "C114 1.33, Si72 1.78"}, "bader_charges_e": {"Si72": 3.28, "C102": -0.6, "C114": 1.4, "O115": -1.4, "sum over the atoms from the gas": -0.37}, "gap_eV": {"r²SCAN+rVV10": 4.62, "HSE06-D3(BJ)": 5.62}, "dipole_e_Å": 0.16}, {"state": "the path's end", "is": "a minimum", "energy_eV": -0.87, "lengths_Å": {"O115–Si72": 1.61, "C114–C102": 1.51, "Si72–C102": 3.45}, "bonded_neighbours_Å": {"Si72": "O115 1.61, O60 1.63, O108 1.63, O70 1.63", "C102": "H105 1.09, H103 1.09, H104 1.09, C114 1.51", "C114": "O116 1.40, O115 1.45, C102 1.51, C111 1.56", "O115": "C114 1.45, Si72 1.61"}, "bader_charges_e": {"Si72": 3.34, "C102": 0.04, "C114": 1.02, "O115": -1.44, "sum over the atoms from the gas": -0.91}, "gap_eV": {"r²SCAN+rVV10": 5.61, "HSE06-D3(BJ)": 6.63}, "dipole_e_Å": -0.03}]}], "rates": {"about": "Rates are by transition-state theory, from each named method's energies on r²SCAN+rVV10's structures, with a value for each temperature. The spread is the range of the methods' logarithms. rev-vdW-DF2 and optB88-vdW are close kin, so their agreement shows little. Gases are ideal, with their translation, rigid rotation, symmetry number and spin. Calculated vibrations are r²SCAN+rVV10's harmonic ones, of the whole molecule and of the surface's light atoms that it engages. A small imaginary one counts as real, and any under 50 cm⁻¹ is raised to that. Estimated vibrations come from a rule of ours, which turns a gas's rigid motions into soft vibrations and is fitted to calculated ones, so their prefactors are only typical ones. On 919 calculated states, most of them outside that fit, it misses the free energy's thermal part by 12% on average (about 13-fold in a rate at 280 °C), and by far more with bulky ligands, so it's shifted to match a like calculated state where there is one. Every site is taken to cover 0.2 nm², to match the calculated one, to ignore its neighbours and to trap each molecule that strikes it while it's empty. Desorption follows from that by detailed balance. “At once” marks a constant over kT/h, about 10¹³ s⁻¹, where this theory fails and no spread is given. A reaction's rate is how fast an unreacted site is converted for good, if that were its only reaction. A product can fall back until its by-product leaves, or until a further step uses it up, which is assumed to take a second. Only the time that a site spends unreacted is counted, so a rate can exceed that step's. The rate includes the wait for a molecule, so it can't exceed the collisions, and methods that all reach that limit may still differ on the barrier. Tunnelling, other conformers and a weakly bound molecule's free gliding are left out, so the spread isn't the whole error. These are single steps on an ideal face, and not rates of growth.", "celsius": [150, 250, 350, 450], "gas_pressure_Pa": 10, "log10_collisions_with_a_site_per_second": [4.4, 4.4, 4.3, 4.3], "the_whole_molecule": {"vibrations": "calculated", "entropy_of_adsorption_J_per_mol_K_at_250_C_and_1_bar": -182, "desorption": {"log10_prefactor_per_second_at_250_C": 17.6, "arrhenius_activation_energy_eV_at_250_C": {"r²SCAN+rVV10": 0.79, "rev-vdW-DF2": 0.71, "optB88-vdW": 0.94, "HSE06-D3(BJ)": 0.81, "ωB97M-V": 0.81}, "log10_rate_constant_per_second": {"r²SCAN+rVV10": [8.1, 10.0, 11.2, 12.0], "rev-vdW-DF2": [9.1, 10.8, 11.9, 12.6], "optB88-vdW": [6.4, 8.6, 10.0, 11.0], "HSE06-D3(BJ)": [7.9, 9.8, 11.0, 11.9], "ωB97M-V": [8.0, 9.8, 11.1, 11.9], "spread": [2.7, 2.2, 1.9, 1.6]}}, "log10_share_of_sites_taken_if_it_did_not_react": {"r²SCAN+rVV10": [-3.7, -5.6, -6.9, -7.8], "rev-vdW-DF2": [-4.7, -6.4, -7.5, -8.3], "optB88-vdW": [-2.0, -4.2, -5.7, -6.8], "HSE06-D3(BJ)": [-3.5, -5.4, -6.7, -7.6], "ωB97M-V": [-3.6, -5.5, -6.7, -7.7], "spread": [2.7, 2.2, 1.8, 1.5]}}, "reactions": [{"equation": "OH* + tBuCOOH → O₂CtBu* + H₂O", "vibrations": "calculated", "over_its_transition_state_from_the_bound_molecule": {"log10_prefactor_per_second_at_250_C": 12.1, "arrhenius_activation_energy_eV_at_250_C": {"r²SCAN+rVV10": 1.0, "rev-vdW-DF2": 1.01, "optB88-vdW": 1.07, "HSE06-D3(BJ)": 1.06, "ωB97M-V": 1.0}, "log10_rate_constant_per_second": {"r²SCAN+rVV10": [0.2, 2.4, 4.0, 5.1], "rev-vdW-DF2": [0.0, 2.3, 3.9, 5.0], "optB88-vdW": [-0.7, 1.8, 3.4, 4.6], "HSE06-D3(BJ)": [-0.6, 1.8, 3.5, 4.7], "ωB97M-V": [0.1, 2.4, 4.0, 5.1], "spread": [0.9, 0.6, 0.6, 0.5]}}, "log10_reverse_rate_constant_per_second": {"r²SCAN+rVV10": [2.7, 4.3, 5.3, 6.1], "rev-vdW-DF2": [2.4, 4.1, 5.2, 6.0], "optB88-vdW": [1.7, 3.5, 4.7, 5.5], "HSE06-D3(BJ)": [1.9, 3.6, 4.8, 5.6], "ωB97M-V": [2.2, 3.9, 5.0, 5.8], "spread": [1.0, 0.8, 0.6, 0.6]}, "desorption_of_its_by_product": {"log10_prefactor_per_second_at_250_C": 15.0, "arrhenius_activation_energy_eV_at_250_C": {"r²SCAN+rVV10": 0.34, "rev-vdW-DF2": 0.32, "optB88-vdW": 0.4, "HSE06-D3(BJ)": 0.34, "ωB97M-V": 0.32}, "log10_rate_constant_per_second": {"r²SCAN+rVV10": [10.8, 11.7, 12.2, 12.5], "rev-vdW-DF2": [11.1, 11.9, 12.3, 12.7], "optB88-vdW": [10.2, 11.1, 11.7, 12.2], "HSE06-D3(BJ)": [10.9, 11.7, 12.2, 12.6], "ωB97M-V": [11.1, 11.9, 12.3, 12.7], "spread": [0.9, 0.8, 0.6, 0.5]}}, "log10_chance_that_a_colliding_molecule_reacts_before_it_leaves": {"r²SCAN+rVV10": [-8.0, -7.5, -7.2, -6.9], "rev-vdW-DF2": [-9.1, -8.4, -8.0, -7.6], "optB88-vdW": [-7.1, -6.8, -6.6, -6.4], "HSE06-D3(BJ)": [-8.5, -7.9, -7.5, -7.2], "ωB97M-V": [-7.8, -7.4, -7.1, -6.8], "spread": [2.0, 1.6, 1.4, 1.2]}, "log10_rate_per_site_per_second_if_it_were_the_only_reaction": {"r²SCAN+rVV10": [-3.6, -3.2, -2.9, -2.6], "rev-vdW-DF2": [-4.7, -4.1, -3.6, -3.3], "optB88-vdW": [-2.7, -2.5, -2.3, -2.1], "HSE06-D3(BJ)": [-4.1, -3.6, -3.2, -2.9], "ωB97M-V": [-3.4, -3.1, -2.8, -2.6], "spread": [2.0, 1.6, 1.3, 1.2]}}, {"equation": "tBuCOOH → O₂CtBu* + H*, by O–H scission, opening one of the face's Si–O bonds", "note": "By r²SCAN+rVV10 at 150 °C its product mostly falls back, so its rate rests on the assumed further step, and would be higher if that is quicker.", "vibrations": "calculated and estimated", "over_its_transition_state_from_the_bound_molecule": {"log10_prefactor_per_second_at_250_C": 12.1, "log10_rate_constant_per_second": {"r²SCAN+rVV10": [-1.6, 1.0, 2.8, 4.1], "rev-vdW-DF2": [-0.9, 1.6, 3.3, 4.5], "optB88-vdW": [-0.8, 1.7, 3.3, 4.5], "HSE06-D3(BJ)": [-2.1, 0.6, 2.4, 3.8], "ωB97M-V": [-1.9, 0.8, 2.6, 3.9], "spread": [1.3, 1.1, 0.9, 0.7]}}, "log10_rate_per_site_per_second_if_it_were_the_only_reaction": {"r²SCAN+rVV10": [-5.9, -7.4, -8.6, -9.4], "rev-vdW-DF2": [-6.6, -8.1, -9.1, -9.8], "optB88-vdW": [-4.6, -6.5, -7.7, -8.7], "HSE06-D3(BJ)": [-5.9, -7.3, -8.4, -9.2], "ωB97M-V": [-5.9, -7.5, -8.6, -9.4], "spread": [2.0, 1.6, 1.4, 1.1]}}, {"equation": "tBuCOOH → C₅H₁₀O₂(CH₃)*, with what it took from the face in brackets", "vibrations": "calculated and estimated", "over_its_transition_state_from_the_bound_molecule": {"log10_prefactor_per_second_at_250_C": 12.1, "log10_rate_constant_per_second": {"r²SCAN+rVV10": [-26.2, -18.9, -13.9, -10.3], "rev-vdW-DF2": [-26.6, -19.2, -14.2, -10.5], "optB88-vdW": [-28.2, -20.5, -15.3, -11.5], "HSE06-D3(BJ)": [-28.3, -20.6, -15.3, -11.5], "ωB97M-V": [-27.8, -20.1, -15.0, -11.2], "spread": [2.1, 1.7, 1.4, 1.2]}}, "log10_rate_per_site_per_second_if_it_were_the_only_reaction": {"r²SCAN+rVV10": [-30.0, -24.5, -20.8, -18.1], "rev-vdW-DF2": [-31.3, -25.6, -21.7, -18.9], "optB88-vdW": [-30.2, -24.7, -21.0, -18.3], "HSE06-D3(BJ)": [-31.8, -26.0, -22.0, -19.2], "ωB97M-V": [-31.3, -25.6, -21.7, -18.9], "spread": [1.8, 1.5, 1.2, 1.1]}}]}, "run_times": ["placing of the adsorbate's starts, by geometry alone: 4 s on 4 vCPUs (Intel Xeon).", "relaxations with a learned potential, and not DFT, 2 runs (126 atoms): 2 to 34 s each on one shared H100.", "anneals by molecular dynamics, and relaxations with a learned potential, and not DFT, 4 runs (123 to 126 atoms): 34 to 71 s each on one shared H100.", "search for poses with the learned potential PET-MAD-S 1.6.0 and D3 (126 atoms): 974 s on 16 vCPUs (Intel Xeon).", "r²SCAN+rVV10 relaxation, with the learned potential PET-MAD choosing the steps, 17 runs (109 to 126 atoms): 42 to 287 s each on 16 vCPUs (AMD EPYC, Intel Xeon).", "r²SCAN+rVV10 single point, with a search for lower electronic states, 23 runs (109 to 126 atoms): 48 to 125 s each on 16 vCPUs (AMD EPYC, Intel Xeon).", "r²SCAN+rVV10 relaxation of a molecule in the DFT code, with the learned potential PET-MAD choosing the steps, 2 runs (3 to 17 atoms): 30 to 36 s each on 8 vCPUs (AMD EPYC, Intel Xeon).", "r²SCAN+rVV10 single point of a molecule in the DFT code, with a search for lower electronic states, 2 runs (3 to 17 atoms): 21 to 34 s each on 8 vCPUs (AMD EPYC).", "search for the step's paths with the learned potential PET-MAD and D3(BJ), 2 runs (126 atoms): 3,563 to 5,297 s each on 16 vCPUs (AMD EPYC, Intel Xeon).", "first guesses at the step's saddles with the learned potential PET-MAD and D3(BJ), 2 runs (126 atoms): 349 to 504 s each on 16 vCPUs (AMD EPYC, Intel Xeon).", "searches for saddles and their ends with a learned potential, and not DFT, 6 runs (126 atoms): 26 to 227 s each on one shared H100.", "turning groups about their bonds, with no energies, 2 runs: 4 s each on 4 vCPUs (AMD EPYC).", "checks of the proposed structures with the learned potential PET-MAD and D3(BJ), 2 runs (126 atoms): 359 to 455 s each on 8 vCPUs (AMD EPYC).", "r²SCAN+rVV10 search for saddles and their ends in the DFT code, with the learned potential PET-MAD choosing the steps, 3 runs (126 atoms): 1,214 to 1,564 s each on 16 vCPUs (AMD EPYC).", "rev-vdW-DF2 single point of a molecule in the DFT code, with a search for lower electronic states, 2 runs (3 to 17 atoms): 10 to 20 s each on 8 vCPUs (AMD EPYC).", "optB88-vdW single point of a molecule in the DFT code, with a search for lower electronic states, 2 runs (3 to 17 atoms): 18 to 22 s each on 8 vCPUs (AMD EPYC, Intel Xeon).", "HSE06-D3(BJ) single point of a molecule in the DFT code, with a search for lower electronic states, 2 runs (3 to 17 atoms): 10 to 40 s each on 8 vCPUs (AMD EPYC).", "ωB97M-V single point of a molecule in the DFT code, with a search for lower electronic states, 2 runs (3 to 17 atoms): 62 to 104 s each on 8 vCPUs (AMD EPYC, Intel Xeon).", "rev-vdW-DF2 single point, with a search for lower electronic states, 4 runs (109 to 126 atoms): 34 to 68 s each on 16 vCPUs (AMD EPYC, Intel Xeon).", "optB88-vdW single point, with a search for lower electronic states, 4 runs (109 to 126 atoms): 43 to 66 s each on 16 vCPUs (AMD EPYC).", "HSE06-D3(BJ) single point, with a search for lower electronic states, 2 runs (109 to 126 atoms): 16 s each on one H200.", "ωB97M-V single point, with a search for lower electronic states, 2 runs (109 to 126 atoms): 32 to 38 s each on one H200.", "rev-vdW-DF2 single points on 4 structures in the DFT code, with a search for lower electronic states (126 atoms): 212 s on 16 vCPUs (AMD EPYC).", "optB88-vdW single points on 4 structures in the DFT code, with a search for lower electronic states (126 atoms): 178 s on 16 vCPUs (AMD EPYC).", "HSE06-D3(BJ) single points on 4 structures in the DFT code, with a search for lower electronic states (126 atoms): 51 s on one H200.", "ωB97M-V single points on 4 structures in the DFT code, with a search for lower electronic states (126 atoms): 105 s on one H200.", "rev-vdW-DF2 single points on 3 structures in the DFT code, with a search for lower electronic states, 2 runs (126 atoms): 214 to 272 s each on 16 vCPUs (AMD EPYC, Intel Xeon).", "optB88-vdW single points on 3 structures in the DFT code, with a search for lower electronic states, 2 runs (126 atoms): 186 to 207 s each on 16 vCPUs (AMD EPYC, Intel Xeon).", "HSE06-D3(BJ) single points on 3 structures in the DFT code, with a search for lower electronic states, 2 runs (126 atoms): 36 to 58 s each on one H200.", "ωB97M-V single points on 3 structures in the DFT code, with a search for lower electronic states, 2 runs (126 atoms): 92 to 107 s each on one H200.", "r²SCAN+rVV10 force constants by finite differences in the DFT code, 16 runs (109 to 126 atoms): 173 to 937 s each on 16 vCPUs (AMD EPYC, Intel Xeon).", "r²SCAN+rVV10 force constants by finite differences in the DFT code, 2 runs (3 to 17 atoms): 104 to 604 s each on 8 vCPUs (AMD EPYC, Intel Xeon).", "HSE06-D3(BJ) single point, with a search for lower electronic states, 2 runs (123 to 126 atoms): 206 to 211 s each on 16 vCPUs (AMD EPYC).", "ωB97M-V single point, with a search for lower electronic states, 2 runs (123 to 126 atoms): 481 to 561 s each on 16 vCPUs (AMD EPYC)."]}